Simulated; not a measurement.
{"formula": "MgHgSe2", "space_group": "P-4m2", "property": "point defect", "of": {"defect": "La on Hg's site"}, "method": {"name": "r²SCAN+rVV10 supercell at one k-point, searched from several starting structures in PBEsol, corrected for its size, and set against HSE06's band edges", "program": "VASP 6.6.1, with our DFT code for the band edges and the permittivity, and pydefect 0.10.1 for the correction"}, "notes": ["Charges from +1 to −1 were calculated, in a supercell of 48 atoms whose images lie 11.3 Å apart. There, at one mean-value k-point, away from Γ, VASP relaxed eight defect structures with PBEsol, and then, with r²SCAN+rVV10, the best at each charge that the defect held. A relaxation stops, often at its first step in the second functional, once it is predicted to gain under 4 meV more in the first or 8 meV in the second, and that gain is counted. One that runs out of steps may have up to 50 meV left. The size correction (after Kumagai and Oba) uses a static permittivity of 10.6 to 14.7 by axis.", "Only the nearest neighbours are listed, so longer bonds may be left out.", "The remaining notes are on the crystal's structure and ground state.", "Without spin–orbit coupling, a narrow gap in r²SCAN+rVV10 of a compound of Sb, Te, Hg or Tl can be too wide as well as too narrow."], "caution": "Some of these results are doubtful; see the notes after them.", "structure": {"cell": {"a": 4.298, "c": 5.941}, "sites": [["Mg", "1a", 0, 0, 0], ["Hg", "1c", 0.5, 0.5, 0.5], ["Se", "2g", 0, 0.5, 0.2355]], "relaxed_in": "r²SCAN+rVV10", "starting_structure": "a guess, made by putting other elements into a structure that a learned potential had relaxed, and scaling its cell"}, "values": {"host_band_gap_eV": 1.51, "stable_charges": [1, 0], "transition_levels": [{"charges": "+1/0", "above_valence_band_eV": 1.5, "below_conduction_band_eV": 0.01, "kind": "shallow donor"}], "formation_energy_with_fermi_level_at_valence_band_top_eV": {"+1": 0.27, "0": 1.77}, "formation_energy_with_fermi_level_in_mid_gap_eV": 1.02, "growth_for_these_energies": {"favours_the_defect": "most", "chemical_potentials_from_elements_at_0_K_eV": {"La": -5.13, "Hg": 0.0}, "in_equilibrium_with": ["the phases into which the crystal would decompose, in its place", "elemental Hg", "solid HgSe from the Materials Project", "solid La₁₀Se₁₉ from the Materials Project"]}}, "ground_state": {"method": "r²SCAN+rVV10", "program": "our DFT code", "energy_above_hull_meV_per_atom": 37, "magnetic_order": "none"}, "notes_on_the_results": {"notes": ["Aligned by the mean electrostatic potential, HSE06's valence-band top lies 0.28 eV below r²SCAN+rVV10's, and its conduction-band bottom 0.21 eV above r²SCAN+rVV10's, whose gap is 1.02 eV with the supercell's settings. These values leave out spin–orbit coupling, which narrows the ground state's gap by 0.10 eV. Unless it is said below, a deep level stays put while those edges move, so its depth changes by that edge's shift.", "The level (+1/0) is shallow: no deeper state of its electron was found by a search that began in PBEsol, and a hydrogen-like model with a calculated band mass of 0.13 free-electron masses binds it by roughly 0.01 eV.", "At a charge of +1, it has 4 Se at 2.85 Å, where Hg had 4 Se at 2.66 Å.", "These energies put the crystal 37 meV per atom above its competing phases of other formulas, so it is taken as level with them, which narrows the chemical potentials' range or fixes them.", "Where La has a partly filled d or f shell, its levels are less sure, since r²SCAN misplaces such a shell. At a charge of −1 the extra electrons spread widely from each of the search's usual starting structures that settled in PBEsol, whose conduction band lies too low. So two distorted starting structures were relaxed again at a k-point where that band lies 0.69 eV higher. The lowest structure that kept those electrons localised was relaxed in r²SCAN+rVV10 at the usual k-point, and kept them there too.", "With the Fermi level at the valence-band top, the formation energy is 4.20 eV at a charge of −1. By these runs that charge is never stable, and in a larger cell the defect may not keep it.", "Another form of this crystal is 2 meV per atom lower, so this one may be unstable to a distortion that this supercell can't hold."], "on_the_method": {"known_error": "Twenty donors' levels were 0.15 eV from measured ones on average, but the seven deeper than 0.1 eV were 0.4 off and the worst 1.4; formation energies were 0.5 eV off for Schottky and Frenkel pairs, nearly all in halides, and a like calculation of neutral oxygen vacancies was 0.8 eV off."}}, "run_times": {"this_property": ["Our DFT code, r²SCAN single point, 2 runs (4 atoms): 6 s (96 k-points) and 11 s (360 k-points) on 4 vCPUs (AMD EPYC).", "Our DFT code, r²SCAN single point with band energies, 2 runs (4 atoms, 96 k-points): 6 s (bands at 3 k-points) and 12 s (bands at 78 k-points) on 4 vCPUs (AMD EPYC).", "Our DFT code, HSE06 single point with band energies (4 atoms, 245 k-points, bands at 3 k-points): 43 s on 16 vCPUs (AMD EPYC).", "Our DFT code, r²SCAN single point with band energies (4 atoms, 245 k-points, bands at 4 k-points): 6 s on 4 vCPUs (AMD EPYC).", "Our DFT code, r²SCAN DFPT Γ-point phonons, permittivity and Born charges with their ground state (4 atoms, 192 k-points, 800-point k-mesh for the density and further k-points of its own for the field's response): 79 s on 4 vCPUs (AMD EPYC).", "Our DFT code, r²SCAN DFPT Γ-point phonons with their ground state (4 atoms, 768 k-points): 23 s on 16 vCPUs (AMD EPYC).", "pydefect, finite-size charge corrections, 10 runs: 2 to 3 s each on 4 vCPUs (AMD EPYC), summing to 25 s.", "Its runs, timed or not, include those on the perfect crystal, and any on an element, but not those behind its hull of competing phases."]}}